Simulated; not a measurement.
{"formula": "Y3ZrIn4", "space_group": "P4/mmm", "property": "a calculation that gave no result", "of": {"calculation": "magnetocrystalline anisotropy", "settings": {"functional": "r2SCAN", "self-consistent": false}}, "method": {"name": "magnetocrystalline anisotropy, for the crystal as relaxed in r²SCAN", "program": "dft"}, "notes": ["The remaining notes are on the crystal's structure and ground state.", "r²SCAN can give a metal moments that are too large, or that the real one lacks, and can choose the wrong order."], "caution": "The crystal's structure or ground state is in some doubt; see the notes after the results.", "structure": {"cell": {"a": 3.8, "c": 14.063}, "sites": [["Y", "1a", 0, 0, 0], ["Y", "2g", 0, 0, 0.2612], ["Zr", "1b", 0, 0, 0.5], ["In", "2h", 0.5, 0.5, 0.1305], ["In", "2h", 0.5, 0.5, 0.3899]], "relaxed_in": "r²SCAN", "starting_structure": "a calculated one from the Alexandria database"}, "ground_state": {"method": "r²SCAN", "program": "dft", "energy_above_hull_meV_per_atom": 59, "magnetic_order": "ferromagnetic", "kind_of_order_is_decided_in_this_method": false}, "notes_on_the_results": {"notes": ["The anisotropy is not settled, since the spins' response to spin–orbit coupling could not be solved.", "The remaining notes are on the crystal's structure and ground state.", "The magnetic order is undecided, since the lowest states are too close to rank with confidence."]}, "run_times": {"this_calculation": ["r²SCAN single point with force-theorem magnetic anisotropy, stopped by an error (8 atoms, 200 k-points, spin-polarised): 22 s on 16 vCPUs (AMD EPYC)."]}}